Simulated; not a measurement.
{"property": "adsorption energy", "adsorbate": "BuOH", "adsorbate_name": "butanol", "adsorbate_formula": "C4H10O", "surface": "bare β-Mo₂N(001)", "series": ["Adsorption of water and the alcohols, ROH, on bare β-Mo₂N(001), changing the group R", "Adsorption of butyl compounds, BuX, on bare β-Mo₂N(001), changing the head group X"], "definition": "The energy of the slab with one adsorbate, less those of the relaxed clean slab and the free adsorbate, so that a negative one means binding. It has no zero-point, thermal or spin–orbit term.", "method": "Plane-wave PAW DFT, with a dipole correction and Gaussian smearing of 0.2 eV, extrapolated to none. r²SCAN+rVV10 relaxed the slabs at a cutoff of 570 eV with a shifted 2×2 mesh, and their energies are single points with a Γ-centred 3×3 mesh. rev-vdW-DF2 and vdW-DF2 each relaxed the lowest structure and its references again, with no search of its own (so a looser form may be lower in it) and with the slab scaled to its own lattice, at 510 eV (570 for vdW-DF2). The free adsorbate is in a box, at Γ with 0.01 eV of smearing, relaxed from a conformer that the learned potential OrbMol chose. The DFT code's cutoffs are the middle of a smooth edge, and its single points have its search for lower electronic states. The slab's runs have no spin, though r²SCAN+rVV10 would lower the clean one's free energy at this smearing by 0.04 eV by making it magnetic, which is probably an artefact.", "slab": "The slab was cut from the bulk crystal, with 4 atomic layers. The lowest 2 are held at the bulk's places. The best arrangements from annealing with the learned potential PET-MAD-S were at most 0.01 eV lower in DFT. Its cell has 64 Mo and 32 N, and one adsorbate on one side, which is 0.69 per nm².", "search": "The learned potential PET-MAD with D3 and another learned potential proposed poses from 240 starts and 48 further moves. DFT took a few steps in 10 trials, and went on to relax 4. The search was for the whole molecule, and didn't look for its reactions, whose products may lie much lower. Starts were put in contact, so a barrier may lie between the gas and a structure here.", "known_errors": "Against 5 measured energies of small molecules on RuO₂, IrO₂ and TiN, r²SCAN+rVV10 failed our check. It missed them by 0.47 eV on average (41% of their mean), mostly binding too strongly. The other methods' errors in the energies were 31% in rev-vdW-DF2, 17% in vdW-DF2 and 36% in RPBE. Against the RPA on its own structures, on Cu, Ru, Mo and TiN, r²SCAN+rVV10 bound molecules more strongly by 0.42 eV on average (44%, in 38 cases), and atoms and radicals by 0.45 eV (12%, in 17). rev-vdW-DF2 did so by 21% and 13%. In 70 random cases, two searches that were at least as thorough as this one differed by over 0.05 eV in five (by up to 1.2 eV, or about 50%), and in a sixth only one of them found a minimum with the molecule whole. So a lower structure is missed in a few per cent or more. In 25 cases, 1.3 to 2 times the area moved the energy by 0.02 eV on average (1%), and 0.19 at most. On ten metallic faces two more held layers moved CO's and O's energies by 0.06 eV on average (2%), and by 0.13 at most.", "notes": ["The energies here count from a higher, metastable form."], "adsorption_energy_eV": {"r²SCAN+rVV10": -1.4, "rev-vdW-DF2": -1.21, "vdW-DF2": -1.02}, "agreement": "The 3 functionals agree on the sign. They span 0.38 eV, or 27% of r²SCAN+rVV10's value.", "log10_of_the_desorption_rate_per_s": {"about": "Only an estimate, which takes the binding energy for the barrier. Its prefactor of 1e16 per second is assumed, and could be off by two or three powers of ten. Each 0.1 eV of error in the energy is about another, and r²SCAN+rVV10 mostly binds too strongly, so the true rate is probably higher, and may lie outside the range. A reaction may come first.", "150 °C": {"r²SCAN+rVV10": -1, "range_over_the_functionals": [-1, 4]}, "300 °C": {"r²SCAN+rVV10": 4, "range_over_the_functionals": [4, 7]}}, "in_r²SCAN+rVV10": {"geometry": {"about": "A bond here is a distance within 0.4 Å of the sum of two covalent radii, or 0.3 Å with H.", "binding": "Its O is bonded to 1 Mo of the surface.", "bonds_to_the_surface": {"adsorbate O (which had bonds to 1 C and 1 H) to surface Mo (which had 3 N among its neighbours)": {"ang": [2.27], "bond_index_ICOBI": [0.27]}}, "height_of_its_lowest_O_over_the_outermost_Mo_and_N_ang": 2.15, "its_most_changed_bonds_free_and_adsorbed_ang": {"C–O": [[1.427, 1.45]], "C–H": [[1.092, 1.105], [1.095, 1.107], [1.092, 1.098], [1.099, 1.094]]}, "angles_free_and_adsorbed_deg": {"at its bonded O": [[108.3], [109.3]]}, "largest_move_in_the_slab_but_for_H_ang": {"N": 0.06}, "shortest_distance_to_its_periodic_images_ang": 6.64}, "parts_of_the_energy_eV": {"straining_the_slab": 0.08, "straining_the_adsorbate": 0.06, "joining_the_two_in_those_shapes": -1.54}, "rVV10's_term_within_the_whole_eV": -0.5, "bader_charges_e": {"net_on_the_adsorbate's_atoms": -0.05, "at_its_closest_bonds_before_and_after": {"adsorbate O (which had bonds to 1 C and 1 H)": [-1.12, -1.17], "surface Mo (which had 3 N among its neighbours)": [0.94, 1.06]}}, "dipole_of_the_free_adsorbate_debye": 1.44, "work_function_clean_and_covered_eV": [3.79, 3.11], "d_band_centre_of_the_clean_site_from_the_fermi_level_eV": {"Mo": -0.35}, "other_relaxed_structures": [{"binding": "Its O is bonded to 1 Mo of the surface.", "closest_bonds": ["adsorbate O (which had bonds to 1 C and 1 H) to surface Mo (which had 3 N among its neighbours), 2.23 Å"], "energy_from_the_same_zero_eV": -1.36}], "structure": {"about": "In Å, from the slab's nearest atom, with z along the outward normal.", "cell_ang": [[12.014, 0.0, 0.0], [0.0, 12.014, 0.0], [0.0, 0.0, 27.0]], "adsorbate": ["C 2.64 -2.93 3.18", "C 1.48 -1.95 3.30", "C 1.94 -0.51 3.15", "C 0.83 0.51 3.21", "O -0.20 0.14 2.26", "H 3.33 -2.85 4.02", "H 2.30 -3.96 3.10", "H 3.26 -2.70 2.29", "H 0.97 -2.08 4.26", "H 0.74 -2.17 2.52", "H 2.68 -0.25 3.91", "H 2.47 -0.41 2.18", "H 0.37 0.52 4.20", "H 1.20 1.51 2.96", "H -0.92 0.78 2.30"], "nearest_atoms_of_the_slab": ["Mo 0.00 0.00 0.00", "Mo 3.01 -3.03 -0.03", "Mo 3.02 -0.01 -0.13", "N 4.52 -1.52 0.25", "N 1.52 1.51 0.21", "Mo -0.01 -3.03 -0.13", "N -1.51 -1.53 0.21", "N 1.50 -4.53 0.26", "Mo -3.01 -0.03 -0.13", "Mo 0.01 3.01 -0.13", "Mo 6.01 -3.02 -0.13", "Mo -2.98 2.97 -0.02", "Mo 3.04 3.02 -0.03", "Mo 3.00 -6.02 -0.13"]}}, "as_the_other_functionals_relaxed_it": {"rev-vdW-DF2": {"lattice_longer_by_percent": 0.3, "bond_from_its_O_to_Mo_ang": 2.27}, "vdW-DF2": {"lattice_longer_by_percent": 2.9, "bond_from_its_O_to_Mo_ang": 2.34}}, "orbital_levels_from_the_vacuum_eV": {"about": "An empty level within 1.2 eV of the vacuum is left out.", "r²SCAN+rVV10": {"free_adsorbate": {"highest_filled": -6.48}}}, "runs_below": "They are those on the slab with its adsorbate, and any that ran out of memory. The references' had like inputs, and are left out with their warnings. The first steps were stopped after six on purpose, which the DFT code can call a failure.", "run_times": ["relaxations with a learned potential, and not DFT (111 atoms): 34 s on one shared H100.", "search for poses with the learned potential PET-MAD-S 1.6.0 and D3 (111 atoms): 1,450 s on 16 vCPUs (AMD EPYC).", "r²SCAN+rVV10 first steps from several poses in the DFT code, 3 runs (111 atoms): 1,309 to 1,880 s each on 8 vCPUs (AMD EPYC, Intel Xeon).", "r²SCAN+rVV10 relaxation, 4 runs (111 atoms): 378 to 1,304 s each on 8 vCPUs (AMD EPYC, Intel Xeon).", "r²SCAN+rVV10 single point, 4 runs (111 atoms): 390 to 702 s each on 16 vCPUs (AMD EPYC, Intel Xeon).", "rev-vdW-DF2 relaxation (111 atoms): 376 s on 8 vCPUs (AMD EPYC).", "rev-vdW-DF2 single point (111 atoms): 144 s on 16 vCPUs (AMD EPYC).", "vdW-DF2 relaxation (111 atoms): 1,139 s on 8 vCPUs (AMD EPYC).", "vdW-DF2 single point (111 atoms): 249 s on 16 vCPUs (AMD EPYC)."]}